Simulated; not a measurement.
{"series": "Ions by the loss of CO from M(CO)(PF3), in the gas", "what_changes": "the central atom, M", "about": "These values are gathered from the members' own records, and the series may have further members that aren't given here. A pair of members is compared in the methods that have both. The methods disagree on it if two put it in opposite orders, each by more than any stated margin, and it's otherwise too close to tell if one is within that margin. Signs are counted likewise. A percentage is null where the mean size is within the margin. Agreement between methods doesn't show that they're right.", "quantities": [{"quantity": "the threshold at 0 K of dissociative ionisation, in eV", "methods_and_checks": ["A threshold is the least energy that an electron has to bring for the parts at rest, with no barrier or resonance calculated, and a negative one means that the step gives out energy. Single points in PySCF, in a triple-zeta basis with diffuse functions (quadruple zeta for CCSD(T)), on ωB97X-D3(BJ) structures, with a shared spin–orbit shift and, unless the value is vertical, zero-point energy. A member may never have been made. Each ion has the lowest form that any start reached. Other isomers weren't searched for, and may lie lower. The check that follows covers only the members that are marked as within it. On 16 measured thresholds of dissociative ionisation (of halomethanes, three hydrides and three carbonyls), ωB97M-V is off by a mean of 0.25 eV (2.1%), which passes the limit of 3% that was set beforehand, as do its trends."], "members": [{"member": "e⁻ + Mo(CO)(PF3) → Mo(PF3)⁺ + CO + 2 e⁻", "note": "CCSD(T) is unsure, since its triples move it by 0.78 eV for this value. The singlet of Mo(CO)(PF3) lies too close to its triplet to be sure of its spin.", "ωB97M-V": 7.73, "PBE0-D3(BJ)": 8.16, "r²SCAN-D4": 8.42, "B2GP-PLYP-D3(BJ)": 8.27, "CCSD(T)": 7.97}, {"member": "e⁻ + Rh(CO)(PF3) → Rh(PF3)⁺ + CO + 2 e⁻", "note": "ωB97M-V is 0.35 eV from CCSD(T) for this value, so the main value is unsure. CCSD(T) is unsure, since its triples move it by 0.67 eV for this value.", "ωB97M-V": 8.97, "PBE0-D3(BJ)": 9.36, "r²SCAN-D4": 9.69, "B2GP-PLYP-D3(BJ)": 9.53, "CCSD(T)": 9.32}, {"member": "e⁻ + Ir(CO)(PF3) → Ir(PF3)⁺ + CO + 2 e⁻", "ωB97M-V": 10.11, "PBE0-D3(BJ)": 10.4, "r²SCAN-D4": 10.56, "B2GP-PLYP-D3(BJ)": 10.51, "CCSD(T)": 10.26}, {"member": "e⁻ + Ni(CO)(PF3) → Ni(PF3)⁺ + CO + 2 e⁻", "note": "ωB97M-V is 0.78 eV from CCSD(T) for this value, so the main value is unsure. CCSD(T) is unsure, since its triples move it by 1.30 eV for this value.", "ωB97M-V": 8.69, "PBE0-D3(BJ)": 9.01, "r²SCAN-D4": 9.98, "B2GP-PLYP-D3(BJ)": 10.48, "CCSD(T)": 9.47}], "agreement": {"margin": 0.05, "all methods": {"on_each_member's_sign": {"agree": 4, "disagree": 0}, "on_each_pair's_order": {"agree": 4, "disagree": 1, "too_close_to_tell": 1}}, "PBE0-D3(BJ) against ωB97M-V": {"on_each_member's_sign": {"agree": 4, "disagree": 0}, "on_each_pair's_order": {"agree": 6, "disagree": 0}, "mean_difference": 0.357, "mean_absolute_difference_as_percent_of_the_mean_size": 4.0, "mean_absolute_difference_in_changes_between_members_as_percent_of_their_mean_size": 6.6}, "r²SCAN-D4 against ωB97M-V": {"on_each_member's_sign": {"agree": 4, "disagree": 0}, "on_each_pair's_order": {"agree": 5, "disagree": 1}, "mean_difference": 0.788, "mean_absolute_difference_as_percent_of_the_mean_size": 8.9, "mean_absolute_difference_in_changes_between_members_as_percent_of_their_mean_size": 34.4}, "B2GP-PLYP-D3(BJ) against ωB97M-V": {"on_each_member's_sign": {"agree": 4, "disagree": 0}, "on_each_pair's_order": {"agree": 4, "disagree": 1, "too_close_to_tell": 1}, "mean_difference": 0.822, "mean_absolute_difference_as_percent_of_the_mean_size": 9.3, "mean_absolute_difference_in_changes_between_members_as_percent_of_their_mean_size": 56.5}, "CCSD(T) against ωB97M-V": {"on_each_member's_sign": {"agree": 4, "disagree": 0}, "on_each_pair's_order": {"agree": 5, "disagree": 1}, "mean_difference": 0.38, "mean_absolute_difference_as_percent_of_the_mean_size": 4.3, "mean_absolute_difference_in_changes_between_members_as_percent_of_their_mean_size": 27.0}}}, {"quantity": "the threshold at 0 K of dissociative attachment, with the electron on what remains, in eV", "methods_and_checks": ["A threshold is the least energy that an electron has to bring for the parts at rest, with no barrier or resonance calculated, and a negative one means that the step gives out energy. Single points in PySCF, in a triple-zeta basis with diffuse functions (quadruple zeta for CCSD(T)), on ωB97X-D3(BJ) structures, with a shared spin–orbit shift and, unless the value is vertical, zero-point energy. A member may never have been made. Each ion has the lowest form that any start reached. Other isomers weren't searched for, and may lie lower. Thresholds of attachment aren't checked against measurements."], "members": [{"member": "e⁻ + Mo(CO)(PF3) → Mo(PF3)⁻ + CO", "note": "The methods disagree on the spin of Mo(PF3)⁻: the sextet is lower in PBE0-D3(BJ) and r²SCAN-D4, by up to 0.21 eV. The relaxed Mo(PF3)⁻ is taken as the quartet in every method. The singlet of Mo(CO)(PF3) lies too close to its triplet to be sure of its spin. Its own record has more doubts.", "ωB97M-V": 0.67, "PBE0-D3(BJ)": 1.1, "r²SCAN-D4": 1.22, "B2GP-PLYP-D3(BJ)": 1.23, "CCSD(T)": 0.71}, {"member": "e⁻ + Rh(CO)(PF3) → Rh(PF3)⁻ + CO", "ωB97M-V": 0.1, "PBE0-D3(BJ)": 0.36, "r²SCAN-D4": 0.43, "B2GP-PLYP-D3(BJ)": -0.1, "CCSD(T)": -0.08}, {"member": "e⁻ + Ir(CO)(PF3) → Ir(PF3)⁻ + CO", "note": "ωB97M-V is 0.53 eV from CCSD(T) for this value, so the main value is unsure. The spin–orbit shift, which is only rough for a transition metal's ions, is 0.36 eV for this value. Its own record has more doubts.", "ωB97M-V": 0.97, "PBE0-D3(BJ)": 1.02, "r²SCAN-D4": 1.02, "B2GP-PLYP-D3(BJ)": 0.62, "CCSD(T)": 0.44}, {"member": "e⁻ + Ni(CO)(PF3) → Ni(PF3)⁻ + CO", "note": "In the reference determinant of CCSD(T), Ni(PF3)⁻ is a mixture of spins (⟨S²⟩ is 1.22, against 0.75 for a pure doublet), which makes CCSD(T) less sure.", "ωB97M-V": 1.02, "PBE0-D3(BJ)": 1.12, "r²SCAN-D4": 1.25, "B2GP-PLYP-D3(BJ)": 1.07, "CCSD(T)": 1.17}], "agreement": {"margin": 0.05, "all methods": {"on_each_member's_sign": {"agree": 3, "disagree": 1}, "on_each_pair's_order": {"agree": 3, "disagree": 2, "too_close_to_tell": 1}}, "PBE0-D3(BJ) against ωB97M-V": {"on_each_member's_sign": {"agree": 4, "disagree": 0}, "on_each_pair's_order": {"agree": 3, "disagree": 1, "too_close_to_tell": 2}, "mean_difference": 0.21, "mean_absolute_difference_as_percent_of_the_mean_size": 30.4, "mean_absolute_difference_in_changes_between_members_as_percent_of_their_mean_size": 42.5}, "r²SCAN-D4 against ωB97M-V": {"on_each_member's_sign": {"agree": 4, "disagree": 0}, "on_each_pair's_order": {"agree": 3, "disagree": 1, "too_close_to_tell": 2}, "mean_difference": 0.29, "mean_absolute_difference_as_percent_of_the_mean_size": 42.0, "mean_absolute_difference_in_changes_between_members_as_percent_of_their_mean_size": 52.3}, "B2GP-PLYP-D3(BJ) against ωB97M-V": {"on_each_member's_sign": {"agree": 3, "disagree": 1}, "on_each_pair's_order": {"agree": 3, "disagree": 2, "too_close_to_tell": 1}, "mean_difference": 0.015, "mean_absolute_difference_as_percent_of_the_mean_size": 42.0, "mean_absolute_difference_in_changes_between_members_as_percent_of_their_mean_size": 97.4}, "CCSD(T) against ωB97M-V": {"on_each_member's_sign": {"agree": 3, "disagree": 1}, "on_each_pair's_order": {"agree": 4, "disagree": 1, "too_close_to_tell": 1}, "mean_difference": -0.13, "mean_absolute_difference_as_percent_of_the_mean_size": 32.6, "mean_absolute_difference_in_changes_between_members_as_percent_of_their_mean_size": 73.9}}}]}